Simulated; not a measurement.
{"formula": "CuN4S4Cl2", "space_group": "Pnma", "property": "magnetic ground state among collinear orders", "method": {"name": "r²SCAN+rVV10", "program": "dft", "known_error": "On insulators without a U in our tests, it told rightly whether a magnet has a net moment or is an antiferromagnet in 124 of 135, missed measured ordered moments by 0.4 μB on average, and gave an order to 9 of 22 that really have none. Its competing phases and elements may have used any of our builds. Put on one zero, their energies agreed within 0.13 meV per atom in nine of ten, but about one magnetic run in fifty ended in another state."}, "notes": ["The moments are spins alone, and a site's is that within a sphere whose radius is about 0.4 of its atom's shortest bond.", "A label such as Cl1 counts that element's sites, in the structure's order.", "Without a U, the gap in r²SCAN+rVV10 of a compound with moments on an open d shell can be several times too narrow."], "caution": "Some of these results are doubtful; see the notes after them.", "structure": {"cell": {"a": 18.743, "b": 6.557, "c": 6.478}, "sites": [["Cu", "4a", 0, 0, 0], ["N", "8d", 0.1273, 0.0543, 0.1262], ["N", "8d", 0.2142, 0.0535, 0.4347], ["S", "4c", 0.1695, 0.25, 0.0291], ["S", "4c", 0.256, 0.25, 0.3427], ["S", "8d", 0.1302, 0.0467, 0.3774], ["Cl", "4c", 0.0152, 0.25, 0.7591], ["Cl", "4c", 0.4623, 0.25, 0.2791]], "relaxed_in": "r²SCAN+rVV10", "starting_structure": "a measured one from the Crystallography Open Database"}, "values": {"magnetic_order": "antiferromagnetic", "kind_of_order_is_decided_in_this_method": true, "net_moment_μB_per_formula_unit": 0.0, "site_moments_μB": {"Cu": [0.58, -0.58], "Cl1": [0.16, -0.16, 0.0], "Cl2": [0.16, -0.16, 0.0]}, "list_of_orders": [{"order": "the ground state's order (spins opposed in half of the Cu–Cu pairs at 3.29 Å, all at 6.49 Å and half at 9.89 Å)", "energy_meV_per_magnetic_atom": -7.0}, {"order": "spins opposed in half of the Cu–Cu pairs at 3.29 Å, none at 6.49 Å and half at 9.89 Å", "energy_meV_per_magnetic_atom": -5.5}, {"order": "spins opposed in half of the Cu–Cu pairs at 3.29 Å, none at 6.49 Å and all at 9.89 Å", "energy_meV_per_magnetic_atom": -5.4}, {"order": "spins opposed in half of the Cu–Cu pairs at 3.29 Å, none at 6.49 Å and none at 9.89 Å", "energy_meV_per_magnetic_atom": -5.4}, {"order": "parallel spins", "energy_meV_per_magnetic_atom": 0}, {"order": "spins opposed in all of the Cu–Cu pairs at 3.29 Å, all at 6.49 Å and half at 9.89 Å", "energy_meV_per_magnetic_atom": 16.2}]}, "ground_state": {"method": "r²SCAN+rVV10", "program": "dft", "energy_above_hull_meV_per_atom": 410}, "notes_on_the_results": {"notes": ["By their coarse meshes of k-points, the list's energies can be several meV off.", "Spins are opposed in half of the Cu–Cu pairs at 3.28 Å.", "This is the lowest state found from 14 collinear starts. The list's distances and energies, per Cu, are from rougher runs with fewer k-points, on the structure relaxed from parallel spins. With the two compared states relaxed and with the full k-points, this state lies 7.7 meV per Cu below parallel spins. The list leaves out further states, from −1.8 up."]}}